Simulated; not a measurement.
{"formula": "La3CoInS7", "space_group": "P6_3", "property": "spontaneous polarisation and its reversal", "method": {"name": "r²SCAN, by the Berry phase along a path from a relaxed non-polar structure, at 0 K", "program": "The DFT code, with our own scripts for that structure, the path, the branch and the barrier", "known_error": "The error of these figures isn't known, since our tests against measurement counted no such run."}, "notes": ["Of six far references that were found, DFT was given only the two that a learned potential, PET-OMat, chose after relaxing each itself. No value here is the potential's.", "References were sought only in the cell of the crystal's magnetic order. An antipolar order that needs a larger cell wasn't tried, and could lie far lower, even below the crystal.", "The search can miss a real ferroelectric, as in our tests it did NaNO₂, which reverses by turning its groups.", "The remaining notes are on the crystal's structure and ground state.", "r²SCAN can choose the wrong magnetic order, or give one to a crystal that really has none."], "caution": "Some of these results are doubtful; see the notes after them.", "structure": {"cell": {"a": 10.155, "c": 6.353}, "sites": [["La", "6c", 0.1515, 0.3736, 0], ["Co", "2a", 0, 0, 0.1869], ["In", "2b", "1/3", "2/3", 0.5713], ["S", "2b", "1/3", "2/3", 0.193], ["S", "6c", 0.0822, 0.5669, 0.7372], ["S", "6c", 0.0942, 0.2243, 0.4191]], "relaxed_in": "r²SCAN", "starting_structure": "a measured one from the Crystallography Open Database"}, "values": {"spontaneous_polarisation_μC_per_cm2": null, "switching_barrier_upper_bound_meV_per_atom": null, "polar_well_depth_upper_bound_meV_per_atom": null, "ideal_switching_field_upper_bound_MV_per_cm": null}, "ground_state": {"method": "r²SCAN", "program": "dft", "energy_above_hull_meV_per_atom": 29, "magnetic_order": "antiferromagnetic"}, "notes_on_the_results": {"notes": ["This run failed a check, so its figures are only in these notes, as calculated, and aren't given as values. The route that was found is so long and so high that it says little of the crystal's own polarisation.", "The polarisation came out as 30.8 μC/cm², along +c. The polarisation is the change from the reference, a non-polar structure halfway to the reversed crystal, on the one branch that the Berry phase follows over 11 points of a path from there to the crystal, which are interpolated and not relaxed. It is the charge that this route carries, and one that moves other atoms, or turns whole molecules, can give another size or the opposite sign.", "Relaxed with its symmetry held, the reference has space group P-1, and came out 146 meV per atom above the crystal.", "With its own axes and origin, it has a = 6.63 Å, b = 9.693 Å, c = 9.714 Å, alpha = 63.99°, beta = 86.07° and gamma = 89.99°, with La at 2i (0.176, 0.8064, 0.7875), La at 2i (0.289, 0.8165, 0.3632), La at 2i (0.3043, 0.3889, 0.8423), Co at 1a (0, 0, 0), Co at 1d (0.5, 0, 0), In at 2i (0.2618, 0.2506, 0.4391), S at 1b (0, 0, 0.5), S at 1c (0, 0.5, 0), S at 1f (0.5, 0, 0.5), S at 1h (0.5, 0.5, 0.5), S at 2i (0.0563, 0.6109, 0.6171), S at 2i (0.2108, 0.104, 0.1086), S at 2i (0.2542, 0.1357, 0.7449), S at 2i (0.2902, 0.7794, 0.0868) and S at 2i (0.4617, 0.3601, 0.187).", "From the reference to the crystal, the crystal's sites move along the polarisation by La +0.31, Co −0.09, In +0.76, S1 0.00, S2 +0.21 and S3 −0.21 Å, measured from the mean of the S atoms. The largest shift in any direction is 1.50 Å, of In.", "Barrier to reversal: at most 151 meV per atom, at 58% of the way from the crystal to the reference. The points between the two are interpolated and not relaxed, so the hump may be far smaller or absent on a better path, and another route could be easier. Without the hump, the barrier would be the reference's own height.", "Ideal switching field: at most 105 MV/cm, from the path's steepest slope of the energy against the polarisation, with the whole crystal turning over at once. Real crystals switch at far lower fields, by moving the walls between domains, if they don't break down first.", "The path has a gap at every point that was calculated, and the reference's is 0.59 eV.", "Another reference, in space group P6_3/mmc, lies 220 meV per atom above the crystal. It gives no polarisation, since it came out with no gap, or one under 0.15 eV, which in a magnet may be a failing of the calculation.", "The search found only far references, which take a large shear, or a shift of over 1.2 Å for some atom or 0.56 Å as a root mean square. A real crystal may well not switch by so long a route.", "The remaining notes are on the crystal's structure and ground state.", "In its magnetic order, a distortion shifts atoms by up to 0.02 Å, which is averaged out in the structure that is given.", "Without a U, the gap in r²SCAN of a compound with moments on an open d shell can be several times too narrow."]}, "run_times": {"this_property": ["The learned potential PET-OMat, screening of polarisation-switching paths (48 atoms, 6 paths): 56 s on 4 vCPUs (AMD EPYC).", "r²SCAN relaxation, 5 runs (48 atoms, spin-polarised): from 2.0 min (20 k-points, 2 steps) to 9.3 min (36 k-points, 11 steps) on 16 vCPUs (Intel Xeon), summing to 27 min.", "r²SCAN single point (48 atoms, 40 k-points, spin-polarised): 4.6 min on 16 vCPUs (Intel Xeon).", "r²SCAN single point with band energies, 2 runs (48 atoms, 40 k-points, spin-polarised): 3.0 min (bands at 58 k-points) and 3.9 min (bands at 109 k-points) on 16 vCPUs (AMD EPYC).", "r²SCAN single point with Berry-phase polarisation, 11 runs (48 atoms, 24 k-points, spin-polarised): 71 s to 3.5 min each on 16 vCPUs, summing to 27 min.", "Together these used 18 vCPU-hours."]}}